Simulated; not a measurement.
{"formula": "BaAuF4", "space_group": "I4/mcm", "property": "magnetic ordering temperature, exchange couplings and magnons", "method": {"name": "r²SCAN fit to collinear orders' energies, with a classical Monte Carlo", "program": "The DFT code and UppASD 6.0.2", "known_error": "On insulators in our tests, it came within a quarter of the measured ordering temperature for 8 of 17, and was mostly too high."}, "notes": ["The couplings are from the energies of collinear orders, with the relaxed crystal held. 14 runs were made, in cells of up to 24 atoms. The k-meshes have 24 to 75 points.", "The magnons are from linear spin-wave theory without anisotropy.", "The Curie–Weiss temperature is much rougher than an ordering temperature, and can have the wrong sign where couplings compete.", "A coupling's neighbours are the number of such pairs that an atom of its first site has, on average.", "With the same couplings, quantum spins S would have mean-field and Curie–Weiss temperatures (S + 1)/S times as large as these classical ones.", "The values leave out spin–orbit coupling.", "The remaining notes are on the crystal's structure and ground state.", "With spin–orbit coupling a gap in r²SCAN is usually too narrow, so it needn't be nearer the real one than the gap without.", "r²SCAN can choose the wrong magnetic order, or give one to a crystal that really has none."], "caution": "The crystal's structure or ground state is in some doubt; see the notes after the results.", "structure": {"cell": {"a": 6.178, "c": 11.395}, "sites": [["Ba", "4a", 0, 0, 0.25], ["Au", "4d", 0, 0.5, 0], ["F", "16l", 0.1732, 0.6732, 0.1288]], "relaxed_in": "r²SCAN", "starting_structure": "a calculated one from the Alexandria database"}, "values": {"neel_temperature_K": 6.7, "mean_field_temperature_K": 8.9, "curie_weiss_temperature_K": -11, "model_keeps_the_order": true, "magnon_bandwidth_meV": 5.5, "fastest_magnon_speed_km_per_s": 4.4, "slowest_magnon_speed_km_per_s": 2.1, "mean_spins_with_what_they_induce_μB": {"Au": 1.0}, "chief_couplings": [{"pair": "Au–Au", "distance_Å": 4.37, "neighbours": 4, "spins": "parallel", "J_meV": 0.02}, {"pair": "Au–Au", "distance_Å": 5.7, "neighbours": 2, "spins": "opposed", "J_meV": 0.0}, {"pair": "Au–Au", "distance_Å": 6.18, "neighbours": 4, "spins": "parallel", "J_meV": -0.08}, {"pair": "Au–Au", "distance_Å": 7.18, "neighbours": 4, "spins": "opposed", "J_meV": -0.42}, {"pair": "Au–Au", "distance_Å": 7.18, "neighbours": 4, "spins": "opposed", "J_meV": -0.22}, {"pair": "Au–Au", "distance_Å": 8.4, "neighbours": 8, "spins": "opposed", "J_meV": 0.0}, {"pair": "Au–Au", "distance_Å": 8.74, "neighbours": 2, "spins": "parallel", "J_meV": -0.01}]}, "ground_state": {"method": "r²SCAN", "program": "dft", "energy_above_hull_meV_per_atom": 71, "magnetic_order": "antiferromagnetic"}, "notes_on_the_results": {"notes": ["They are fitted to E = −Σ J e·e over pairs of unit vectors, so a positive J favours parallel spins. There are 7 couplings, out to 8.7 Å, which take in those of longer bonds. The fit has no separate term for one bond within that reach, at 8.74 Å, so its coupling is either missing or taken in by others. The fit misses the energies by 0.00 meV per spin, where those energies span 2.7 meV per spin.", "All of one atom's couplings add up to: Au +2.31 meV. In such a sum each counts as positive where it favours this order. In the model, parallel spins lie 2.6 meV per spin above this order, with the structure held.", "In the model this order is stable against every small turn, so no spiral, canting or other order lies lower.", "The remaining notes are on the crystal's structure and ground state.", "Without a U, the gap in r²SCAN of a compound with moments on an open d shell can be several times too narrow."]}, "run_times": {"this_property": ["r²SCAN single point, 11 runs (spin-polarised): from 11 s (12 atoms, 75 k-points) to 33 s (24 atoms, 36 k-points) on 4 vCPUs (AMD EPYC), summing to 4.3 min.", "r²SCAN single point, 3 runs (24 atoms, 24 k-points, spin-polarised): 9 to 13 s each on 16 vCPUs (AMD EPYC), summing to 34 s.", "UppASD, classical Heisenberg Monte Carlo temperature scan with the model's ground state and spin waves (4 spins and 56 couplings per cell, supercells of some thousands of spins): 21 s on 16 vCPUs (AMD EPYC).", "Together these used 32 vCPU-minutes."]}}